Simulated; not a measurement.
{"formula": "Bi4Nb2O11", "space_group": "P-1", "property": "band gap under pressure", "method": {"name": "r²SCAN, from cells of slightly less and more volume with the shape and atoms relaxed, at 0 K", "program": "dft", "known_error": "In our tests of r²SCAN on nine mostly stiff crystals without moments, the gap's dE/d ln V was on average 1.0 eV from the measured one and its dE/dP 7 meV per GPa, though a soft crystal's error per GPa can be many times that."}, "notes": ["The slopes leave out spin–orbit coupling, which can change them."], "values": {"gap_slope_with_pressure_meV_per_GPa": -69.9, "gap_slope_with_log_volume_eV": 5.01, "least_direct_gap_slope_with_log_volume_eV": 5.04, "hydrostatic_bulk_modulus_GPa": 71.7}, "structure": {"cell": {"a": 6.627, "b": 7.693, "c": 9.901, "alpha": 79.13, "beta": 89.81, "gamma": 89.76}, "sites": [["Bi", "2i", 0.075, 0.0537, 0.3165], ["Bi", "2i", 0.1247, 0.551, 0.3332], ["Bi", "2i", 0.2495, 0.8715, 0.0228], ["Bi", "2i", 0.2659, 0.3763, 0.0211], ["Nb", "2i", 0.4021, 0.1932, 0.6919], ["Nb", "2i", 0.41, 0.6935, 0.6834], ["O", "2i", 0.0415, 0.0907, 0.1041], ["O", "2i", 0.1027, 0.6125, 0.1187], ["O", "2i", 0.1314, 0.6517, 0.6703], ["O", "2i", 0.1333, 0.2612, 0.6492], ["O", "2i", 0.2819, 0.8523, 0.264], ["O", "2i", 0.2804, 0.2736, 0.2618], ["O", "2i", 0.3431, 0.945, 0.7128], ["O", "2i", 0.3902, 0.1754, 0.8935], ["O", "2i", 0.4128, 0.6353, 0.9024], ["O", "2i", 0.4876, 0.4525, 0.6854], ["O", "2i", 0.4923, 0.7819, 0.5001]], "relaxed_in": "r²SCAN", "starting_structure": "a guess, made by putting other elements into another crystal's structure, and relaxing or resizing it with learned potentials"}, "ground_state": {"method": "r²SCAN", "program": "dft", "energy_above_hull_meV_per_atom": 0, "band_gap_eV": 2.68, "band_gap_with_spin_orbit_eV": 2.64, "magnetic_order": "none"}, "notes_on_the_results": {"notes": ["With 2% less and more volume (steps of 0.02 in ln V), and the shape and atoms relaxed, the pressure changes by +1.53 and −1.34 GPa, which is a bulk modulus of 71.7 GPa. Each 1% of volume changes a by 0.27%, b by 0.17% and c by 0.55%, and the angles too.", "The r²SCAN gap changes by −97 meV when squeezed and by +104 meV when stretched, so dE/d ln V is 5.01 eV and dE/dP is −69.9 meV per GPa.", "The least direct gap changes by −96 meV when squeezed and by +105 meV when stretched, so its dE/d ln V is 5.04 eV and its dE/dP is −70.3 meV per GPa.", "The remaining notes are on the crystal's structure and ground state.", "Without spin–orbit coupling, a wide gap in r²SCAN of an oxide of Bi is typically within about 10% of the measured edge of absorption."]}, "run_times": {"this_property": ["r²SCAN relaxation in a fixed cell, 9 runs (34 atoms, 90 k-points): from 88 s (6 steps) to 4.2 min (9 steps) on 16 vCPUs (AMD EPYC), summing to 22 min.", "r²SCAN single point with band energies, 3 runs (34 atoms, 18 k-points): from 20 s (bands at 46 k-points) to 25 s (bands at 55 k-points) on 16 vCPUs (AMD EPYC), summing to 68 s.", "Together these used 6.2 vCPU-hours."]}}